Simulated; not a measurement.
{"formula": "Si3N4", "space_group": "Fd-3m", "property": "a U for most anions' p and metals' d shells, and the gap", "method": {"name": "ACBN0, starting from the crystal as relaxed in r²SCAN", "program": "Octopus 16.4; Quantum ESPRESSO 7.5", "run_in": "PBEsol+U by ACBN0", "as_run": ["Octopus calculated a U, less its J, for each shell below, from its own orbitals and occupations by ACBN0, self-consistently in PBEsol, without spin or spin–orbit coupling and with no atom moved."], "by_quantity": ["band gap: PBEsol with ACBN0's U's"], "in_general": "ACBN0 gives most anions' p shells and most metals' filled or filling d shells a U, from their Hartree–Fock energy, self-consistently in PBEsol without spin–orbit coupling. Its orbitals aren't orthogonalised, which can change gaps by 1 eV. A magnet starts from its ground state's order, and its orbitals' states aren't searched. On 67 crystals, four magnetic, our tests missed measured gaps by 0.5 eV on average, and by up to 2.4. Octopus calculates the U's and the bands, and Quantum ESPRESSO checks the gap with the same U's. Our own scripts read the gaps from them."}, "notes": ["Octopus calculated a U, less its J, for each shell below, from its own orbitals and occupations by ACBN0, self-consistently in PBEsol, without spin or spin–orbit coupling and with no atom moved.", "Hubbard U: N 2p 6.09 eV. No other shell gets one. A state counts towards a U by its share on that shell, so the U is smaller, often by half, where the shell's band mixes with another.", "The band edges were sought on the k-mesh, and at the ground state's own edges and nearest valleys."], "structure": {"origin_choice": 2, "cell": {"a": 7.73}, "sites": [["Si", "8a", 0.125, 0.125, 0.125], ["Si", "16d", 0.5, 0.5, 0.5], ["N", "32e", 0.2574, 0.2574, 0.2574]], "relaxed_in": "r²SCAN", "starting_structure": "a calculated one from the Open Quantum Materials Database"}, "values": {"band_gap_by_ACBN0_in_eV": 4.75, "mean_U_of_the_most_electronegative_anion's_p_shell_by_ACBN0_in_eV": 6.1}, "notes_on_the_results": {"notes": ["Band gap: those U's give 4.75 eV (Quantum ESPRESSO, which checks it, gives 4.72 eV). It is indirect, and the least direct one is 4.76 eV. In plain PBEsol, on the same structure, the gap is 3.34 eV."]}, "run_times": {"this_calculation": ["Octopus, PBEsol ACBN0 self-consistent DFT+U ground state with a second run without U (14 atoms, 4×4×4 k-mesh, 32×32×32 real-space grid): 9.0 min on 16 vCPUs (AMD EPYC)."]}}